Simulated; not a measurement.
{"formula": "AgPtBr2F4", "space_group": "C2/m", "property": "relaxed structure and formation energy", "method": {"name": "r²SCAN", "program": "our DFT code", "known_error": "On oxides and halides in our tests, it missed measured formation enthalpies by 0.07 eV per atom and volumes by 1% on average. Its competing phases and elements may have used any of our builds. Put on one zero, their energies agreed within 0.13 meV per atom in nine of ten, but about one magnetic run in fifty ended in another state."}, "notes": ["A learned potential took the relaxation's first steps, and DFT finished it. No distortion of lower symmetry was looked for, except any that an order of spins or orbitals brings, so the crystal may be unstable against one.", "The values with spin–orbit coupling rest on a further run, with no atom moved. All the others leave it out. In our tests on six compounds, our DFT code and VASP differed by 0.01 eV per atom on average in the coupling's effect on the formation energy.", "The hull is built from a list of measured and predicted phases of these elements, in the same method. Most of those were relaxed by a learned potential and then loosely by DFT, which in a few left the potential's cell as it was.", "In our tests the cohesive energies of 22 transition metals missed by 0.4 eV per atom on average, and a compound carries its elements' errors in proportion.", "The states at the Fermi level are averaged over about 0.1 eV.", "The formation energy is relative to fcc Ag, fcc Pt, solid Br₂ and F₂ molecules.", "Our list of phases has no other structure of this formula, so none was compared."], "caution": "Some of these results are doubtful; see the notes after them.", "values": {"formation_energy_eV_per_atom": -1.087, "energy_above_hull_meV_per_atom": 24, "cohesive_energy_eV_per_atom": 2.93, "band_gap_eV": 0.0, "states_at_fermi_level_per_eV_per_atom": 0.37, "unenhanced_sommerfeld_coefficient_mJ_per_K2_per_mol_of_atoms": 0.87, "density_g_per_cm3": 6.26, "volume_Å3_per_atom": 17.85, "magnetic_order": "none", "formation_energy_with_spin_orbit_eV_per_atom": -1.1, "band_gap_with_spin_orbit_eV": 0.0, "states_at_fermi_level_with_spin_orbit_per_eV_per_atom": 0.39, "dimensions_of_bonding": 3, "is_polar": false, "nearest_neighbours_Å": {"Pt–F": 1.95, "Ag–F": 2.37, "Pt–Br": 2.44}, "neighbours": {"Ag": "4 F at 2.37 Å and 2 Br at 2.74 Å [AgF₄Br₂ octahedron, angles 83 to 97°]", "Pt": "4 F at 1.95 Å and 2 Br at 2.44 Å [PtF₄Br₂ octahedron]", "Br": "1 Pt at 2.44 Å and 1 Ag at 2.74 Å (Pt–Br–Ag 114°)", "F": "1 Pt at 1.95 Å and 1 Ag at 2.37 Å (Pt–F–Ag 142°)"}, "lowest_mixture_of_other_formulas": [{"formula": "Ag2PtF6", "space_group": "P4_2/mnm", "share_of_atoms": 0.562, "formation_energy_eV_per_atom": -1.451, "structure_is_from": "OQMD"}, {"formula": "PtBr2F2", "space_group": "Cmmm", "share_of_atoms": 0.312, "formation_energy_eV_per_atom": -0.944, "structure_is_from": "OQMD"}, {"formula": "Br2", "share_of_atoms": 0.125}], "energy_above_that_mixture_meV_per_atom": 24}, "structure": {"cell": {"a": 9.854, "b": 6.213, "c": 5.298, "beta": 118.28}, "sites": [["Ag", "2a", 0, 0, 0], ["Pt", "2d", 0, 0.5, 0.5], ["Br", "4i", 0.2588, 0, 0.5248], ["F", "8j", 0.0806, 0.2749, 0.7919]], "relaxed_in": "r²SCAN", "before_relaxation": {"source": "a calculated one, made by putting other elements into a structure from the Materials Project or the Crystallography Open Database and relaxing it with the learned potential PET-OMat", "space_group": "P-1", "cell": {"a": 5.5, "b": 5.918, "c": 6.072, "alpha": 62.35, "beta": 65.75, "gamma": 64.73}, "sites": [["Ag", "1a", 0, 0, 0], ["Pt", "1h", 0.5, 0.5, 0.5], ["Br", "2i", 0.4966, 0.2615, 0.2607], ["F", "2i", 0.1821, 0.3801, 0.7766], ["F", "2i", 0.2443, 0.8279, 0.3187]]}}, "notes_on_the_results": {"notes": ["The crystal's relaxation began in space group P-1 with 8 atoms in the primitive cell, and ended within 0.03 Å of the higher symmetry of space group C2/m.", "Through its 2 Br and 4 F, Ag shares corners with 6 Pt. Through its 2 Br and 4 F, Pt shares corners with 6 Ag.", "No lower state came from starting with parallel or opposed spins.", "In our runs, under 1% of the halogen-rich crystals that began from a measured structure were metals without moments. So the real crystal may distort, split its valences or take moments, and have a gap, though HSE06 seldom opened one in such a metal's own structure."]}, "run_times": {"relaxation_and_ground_state": ["Our DFT code, r²SCAN single point, 4 runs (8 atoms): from 13 s to 15 s (both of those: 192 k-points, light settings) on 4 vCPUs (AMD EPYC), summing to 56 s.", "Our DFT code, r²SCAN single point, 13 runs (spin-polarised, light settings): from 8 s (8 atoms, 210 k-points) to 15 s (16 atoms, 96 k-points) on 16 vCPUs (AMD EPYC), summing to 2.4 min.", "Our DFT code, r²SCAN relaxation, 4 runs (8 atoms): from 13 s (252 k-points, 7 steps) to 31 s (252 k-points, spin-polarised, 7 steps) on 16 vCPUs (AMD EPYC), summing to 93 s.", "Our DFT code, r²SCAN single point with band energies (8 atoms, 392 k-points, bands at 843 k-points): 19 s on 16 vCPUs (AMD EPYC).", "Our DFT code, r²SCAN single point with density of states (8 atoms, 150 k-points, 1,200-point k-mesh for the density of states): 12 s on 16 vCPUs (AMD EPYC).", "Our DFT code, r²SCAN+SOC single point with density of states (8 atoms, 150 k-points, 1,200-point k-mesh for the density of states): 41 s on 16 vCPUs (AMD EPYC).", "Together these used 86 vCPU-minutes."]}}